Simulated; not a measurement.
{"formula": "V12Au3Al", "space_group": "Pmmm", "property": "relaxed structure and formation energy", "method": {"name": "r²SCAN", "program": "our DFT code", "known_error": "On magnetic metals in our tests, it missed measured formation enthalpies by 0.08 eV per atom and volumes by 2% on average. Its competing phases and elements may have used any of our builds. Put on one zero, their energies agreed within 0.13 meV per atom in nine of ten, but about one magnetic run in fifty ended in another state."}, "notes": ["A learned potential took the relaxation's first steps, and DFT finished it. No distortion of lower symmetry was looked for, except any that an order of spins or orbitals brings, so the crystal may be unstable against one.", "The values with spin–orbit coupling rest on a further run, with no atom moved and the spins started along c. All the others leave it out. In our tests on six compounds, our DFT code and VASP differed by 0.01 eV per atom on average in the coupling's effect on the formation energy.", "The hull is built from a list of measured and predicted phases of these elements, in the same method. Most of those were relaxed by a learned potential and then loosely by DFT, which in a few left the potential's cell as it was.", "In our tests the cohesive energies of 22 transition metals missed by 0.4 eV per atom on average, and a compound carries its elements' errors in proportion.", "The states at the Fermi level are averaged over about 0.1 eV.", "A label such as V1 counts that element's sites, in the structure's order.", "The formation energy is relative to bcc V, fcc Au and fcc Al.", "Our list of phases has no other structure of this formula, so none was compared.", "r²SCAN can give a metal moments that are too large, or that the real one lacks, and can choose the wrong order."], "caution": "Some of these results are doubtful; see the notes after them.", "values": {"formation_energy_eV_per_atom": -0.146, "energy_above_hull_meV_per_atom": 15, "cohesive_energy_eV_per_atom": 4.52, "band_gap_eV": 0.0, "states_at_fermi_level_per_eV_per_atom": 1.0, "unenhanced_sommerfeld_coefficient_mJ_per_K2_per_mol_of_atoms": 2.35, "density_g_per_cm3": 8.86, "volume_Å3_per_atom": 14.39, "magnetic_order": "antiferromagnetic", "kind_of_order_is_decided_in_this_method": true, "net_moment_μB_per_formula_unit": 0.0, "formation_energy_with_spin_orbit_eV_per_atom": -0.174, "band_gap_with_spin_orbit_eV": 0.0, "states_at_fermi_level_with_spin_orbit_per_eV_per_atom": 1.01, "dimensions_of_bonding": 3, "is_polar": false, "nearest_neighbours_Å": {"V–V": 2.37, "V–Al": 2.68, "V–Au": 2.71}, "neighbours": {"V1 and V3": "10 V (2 at 2.40 to 2.44 and 8 at 2.97 to 3.02 Å) and 4 Au at 2.71 to 2.73 Å", "V2 and V4": "10 V (2 at 2.37 to 2.49 and 8 at 2.93 to 2.99 Å), 2 Al at 2.70 to 2.72 Å and 2 Au at 2.71 to 2.73 Å", "V5": "10 V (2 at 2.43 and 8 at 2.93 to 3.02 Å), 1 Al at 2.68 Å and 3 Au (2 at 2.72 and 1 at 2.76 Å)", "Au1 and Au2": "12 V at 2.71 to 2.76 Å [icosahedron]", "Al": "12 V (4 at 2.68, 4 at 2.70 and 4 at 2.72 Å) [icosahedron]"}, "lowest_mixture_of_other_formulas": [{"formula": "V3Au", "space_group": "Pm-3n", "share_of_atoms": 0.75, "formation_energy_eV_per_atom": -0.121, "structure_is_from": "the Materials Project"}, {"formula": "V3Al", "space_group": "Fm-3m", "share_of_atoms": 0.25, "formation_energy_eV_per_atom": -0.278, "structure_is_from": "our own calculations"}], "energy_above_that_mixture_meV_per_atom": 15}, "structure": {"cell": {"a": 4.868, "b": 4.86, "c": 9.733}, "sites": [["V", "2i", 0.2495, 0, 0], ["V", "2j", 0.2561, 0, 0.5], ["V", "2r", 0, 0.5, 0.1232], ["V", "2r", 0, 0.5, 0.3743], ["V", "4v", 0.5, 0.2503, 0.2543], ["Au", "1f", 0.5, 0.5, 0], ["Au", "2q", 0, 0, 0.2502], ["Al", "1h", 0.5, 0.5, 0.5]], "relaxed_in": "r²SCAN", "before_relaxation": {"source": "a calculated one from the Alexandria database", "space_group": "Pmmm", "cell": {"a": 4.857, "b": 4.86, "c": 9.722}, "sites": [["V", "2i", 0.2476, 0, 0], ["V", "2j", 0.2559, 0, 0.5], ["V", "2r", 0, 0.5, 0.1221], ["V", "2r", 0, 0.5, 0.3735], ["V", "4v", 0.5, 0.2509, 0.2562], ["Au", "1f", 0.5, 0.5, 0], ["Au", "2q", 0, 0, 0.2495], ["Al", "1h", 0.5, 0.5, 0.5]]}}, "notes_on_the_results": {"notes": ["The relaxed crystal is itself among the listed phases, one from Alexandria.", "In its magnetic order, a distortion strains the crystal by up to 0.2% and shifts atoms by up to 0.05 Å, which is averaged out in the structure that is given."]}, "run_times": {"relaxation_and_ground_state": ["The learned potential PET-OMat, first guess at the structure, which DFT may not use (16 atoms): 14 s on 4 vCPUs (Intel Xeon).", "Our DFT code, r²SCAN single point, 2 runs (16 atoms): 12 s (144 k-points, light settings) and 23 s (48 k-points, spin-polarised) on 4 vCPUs (AMD EPYC).", "Our DFT code, r²SCAN single point, 57 runs (spin-polarised): from 15 s to 3.1 min (both of those: 16 atoms, 144 k-points, light settings) on 16 vCPUs, summing to 49 min.", "Our DFT code, r²SCAN relaxation, 6 runs (spin-polarised): from 44 s (16 atoms, 180 k-points, 5 steps) to 4.0 min (32 atoms, 108 k-points, 7 steps) on 16 vCPUs (AMD EPYC), summing to 10 min.", "Our DFT code, r²SCAN single point, 4 runs (spin-polarised, light settings): from 50 s to 7.4 min (both of those: 16 atoms, 144 k-points) on 16 vCPUs (AMD EPYC), summing to 13 min.", "Our DFT code, r²SCAN single point (16 atoms, 48 k-points, spin-polarised): 2.2 min on 4 vCPUs (AMD EPYC).", "Our DFT code, r²SCAN single point with band energies (16 atoms, 384 k-points, bands at 499 k-points, spin-polarised): 3.5 min on 16 vCPUs (AMD EPYC).", "Our DFT code, r²SCAN single point with density of states (16 atoms, 72 k-points, 576-point k-mesh for the density of states, spin-polarised): 69 s on 16 vCPUs (AMD EPYC).", "Our DFT code, r²SCAN+SOC single point with density of states (16 atoms, 72 k-points, 576-point k-mesh for the density of states): 2.9 min on 16 vCPUs (AMD EPYC).", "Together these used 21 vCPU-hours."]}}